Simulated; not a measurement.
{"formula": "Si3N4", "space_group": "P31c", "property": "point defect", "of": {"defect": "interstitial Na"}, "method": {"name": "HSE06 supercell at one k-point, with the atoms relaxed from where r²SCAN left them after a search in PBEsol, and corrected for its size, with r²SCAN's changes of energy in a larger supercell of 168 atoms", "program": "VASP 6.6.1, with our DFT code for the band gap and the permittivities, and pydefect 0.10.1 for the correction", "known_error": "This sort of defect wasn't checked systematically, but donors' levels deeper than 0.1 eV were 0.3 eV from measured ones on average, and anion vacancies' 0.5 eV; those tests had no larger supercell and no relaxation in the hybrid. This method failed a later check on impurities of many sorts, though it would have passed without the cases in Ge. It missed 11 of 52 measured levels, and we allowed at most a fifth. With each missed one put at a band edge, it was off by 17% of the gap on average, and a guess of mid-gap by 24%. That leaves out 54 more, which it hadn't settled or hadn't been run for. Of the 33 in hosts other than Ge it missed 2, and was off by 9%, against that guess's 24%."}, "notes": ["Charges from +1 to −1 were calculated, in a supercell of 84 atoms whose images lie 9.6 Å apart. There, at one mean-value k-point, away from Γ, VASP relaxed 15 defect structures with PBEsol, and then, with r²SCAN, the best at each charge that the defect held. A relaxation stops, often at its first step in the second functional, once it is predicted to gain under 4 meV more in the first or 8 meV in the second, and that gain is counted. One that runs out of steps may have up to 50 meV left. The size correction (after Kumagai and Oba) uses a static permittivity of 7.6 to 7.8 by axis.", "Only its likeliest places were calculated, so a lower one may have been missed. Only the nearest neighbours are listed, so longer bonds may be left out.", "The remaining notes are on the crystal's structure and ground state.", "The gap in r²SCAN is typically 20 to 30% too narrow, by our tests."], "caution": "Some of these results are doubtful; see the notes after them.", "values": {"host_band_gap_eV": 6.13, "stable_charges": [1], "further_charges_may_be_stable": true, "transition_levels": []}, "structure": {"cell": {"a": 7.752, "c": 5.62}, "sites": [["Si", "6c", 0.082, 0.5125, 0], ["Si", "6c", 0.0863, 0.8329, 0.2921], ["N", "2a", 0, 0, 0.2927], ["N", "2b", "1/3", "2/3", 0.9444], ["N", "6c", 0.0034, 0.6852, 0.0386], ["N", "6c", 0.0455, 0.3902, 0.2727]], "relaxed_in": "r²SCAN", "starting_structure": "a calculated one from the Materials Project"}, "ground_state": {"method": "r²SCAN", "program": "our DFT code", "energy_above_hull_meV_per_atom": 0, "magnetic_order": "none"}, "notes_on_the_results": {"notes": ["VASP then relaxed the perfect cell and three of the defect's structures in HSE06, on the same lattice. The perfect cell's atoms moved by up to 0.01 Å, which gained 0.00 eV, and the defect's structures were given the same moves beforehand. The valence-band top is the perfect cell's highest level, moved by r²SCAN's step from its k-point to the true top, and the gap of 6.1 eV is HSE06's by our DFT code.", "The study in r²SCAN has these doubts. A charge more negative than 0 would be unusual for this defect, and isn't counted. Whether a charge more negative than +1 is stable isn't known, since that turns on an energy that this method can't give. The hybrid started only from its structures, so a level beside a charge of −1 isn't settled here either.", "With r²SCAN, VASP also relaxed the states that are stable or nearly so in a larger supercell, of 168 atoms whose images lie 13.4 Å apart, and corrected them likewise. That changed their energies by 0.00 eV at +1 and +0.17 eV at −1. HSE06 wasn't run in that cell, and its energies at those charges are given the same changes.", "As the Fermi level rises through the gap, the defect's charge seems to go from +1 to −1. (+1/−1) isn't settled: at a charge of 0, the search for a trapped electron found only one that has at most a quarter of its orbital on any one atom, and whose depth this method can't give. Such a carrier can still be a small polaron that one atom shares with its neighbours. By r²SCAN or r²SCAN+rVV10, with the self-interaction taken out, most that we examined had over two thirds of their orbital on seven atoms. Whatever that state's energy, the charges +1 and −1 cross 5.15 eV above the valence-band top and 0.98 eV below the conduction-band bottom, so the donor level is at least that deep. The charge of −1 may not be stable at all, since the state at a charge of 0 may lie lower.", "Counting from the valence-band top, the study from r²SCAN's energies, in the same gap, has (+1/−1) unsettled at 5.22 eV. Not all of that study's levels are settled.", "At a charge of +1, it has 7 N at 2.36 to 2.64 Å and 3 Si at 2.86 Å. At a charge of −1, it has 7 N at 2.36 to 2.77 Å and 3 Si at 2.77 to 2.87 Å, and one Si atom has moved 0.8 Å away from it.", "The defect's own relaxation in HSE06 gained 0.00 eV at +1 and 0.01 eV at −1.", "At a charge of −1 the defect has more electrons than its kind usually holds. The extra electrons may be trapped on the host's atoms beside it, and no run shows whether they would be lower if trapped far away.", "These further numbers aren't settled. A state at a charge of 0 isn't counted, since a carrier is held only weakly or loosely, and a distortion that wasn't calculated might trap it. If it is counted, then by HSE06's own states, at +1, 0 and −1, the metastable (+1/0) lies 0.52 eV below the conduction-band bottom, and the uncounted state at a charge of 0 misses being stable by 0.46 eV.", "HSE06 often makes so wide a gap too narrow, by a few tenths of an eV or, in the widest, by over 2 eV, so levels may lie further from one edge or both than is given, and one just inside the true gap may be missed.", "Another form of this crystal is 3 meV per atom lower, so this one may be unstable to a distortion that this supercell can't hold.", "The functionals r²SCAN and HSE06 agree that this defect can turn positive (a donor level), and that it is stable at a charge of +1. A level counts here however deep it is, and needn't dope the crystal. Further charges may be stable in each. These results aren't independent: the hybrid starts from r²SCAN's structures and spins and tries no other charge, and r²SCAN takes HSE06's band edges. The defect wasn't calculated in DD-RSH-CAM.", "Across a series of dopants between the atoms in this crystal, r²SCAN, HSE06 and DD-RSH-CAM agree on the trend of the levels that all three give as values. Among 6 dopants, 23 pairs of those levels have the same charges and lie at least 5% of the gap apart in some functional, and all three put 23 of these pairs in the same order. That leaves out any level that one of them doesn't settle, on which they may agree less. On whether a dopant can turn positive, negative, both or neither anywhere in the gap, they agree for 6 of the 6 whose stable charges all three give."]}, "run_times": {"this_property": ["Our DFT code, r²SCAN single point (28 atoms, 36 k-points): 8 s on 4 vCPUs (AMD EPYC).", "Our DFT code, HSE06 single point with band energies (28 atoms, 24 k-points, bands at 1 k-point): 51 s on 16 vCPUs (AMD EPYC).", "Our DFT code, r²SCAN single point with band energies (28 atoms, 80 k-points, bands at 4 k-points): 10 s on 4 vCPUs (AMD EPYC).", "Our DFT code, r²SCAN DFPT Γ-point phonons, permittivity and Born charges with their ground state (28 atoms, 36 k-points, further k-points of its own for the field's response): 52 s on 16 vCPUs (AMD EPYC).", "pydefect, finite-size charge corrections, 30 runs: 2 to 3 s each on 4 vCPUs, summing to 63 s.", "Its runs, timed or not, include those on the perfect crystal, and the semilocal search for the defect's structures."]}}